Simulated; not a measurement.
{"series": "exchange with a surface group, as the face changes (reaction: Ge₂H₆(g) + Cl* → GeH₃* + GeH₃Cl(g); crystal: Si; cover of the other sites: Cl)", "what_changes": "the face", "about": "These values are gathered from the members' own records, and the series may have further members that aren't given here. A pair of members is compared in the methods that have both. The methods disagree on it if two put it in opposite orders, each by more than any stated margin, and it's otherwise too close to tell if one is within that margin. Signs are counted likewise. A percentage is null where the mean size is within the margin. Agreement between methods doesn't show that they're right.", "quantities": [{"quantity": "the barrier from the lowest earlier minimum on the surface to the saddle, in eV", "methods_and_checks": [{"for": ["(001)-2×1 with rebonded SB steps, at a surface Si atom that is rebonded to a step"], "about": "Plane-wave PAW DFT on slabs in the DFT code, with no zero-point terms. A learned potential proposed the structures, r²SCAN+rVV10 converged them, and any other method is a single point on those. This sort of step hasn't been checked against measurements. Where 17 of our saddles' energies from the gas were set against experiments, mostly for small molecules on silicon and metals, r²SCAN+rVV10 was off by 0.38 eV on average (70% of their mean size), and too low in 16. On the same structures the error was 0.30 eV (55%) in rev-vdW-DF2, 0.28 eV (51%) in RPBE. RPBE has no dispersion term, so can put a state that dispersion binds, as it does a large adsorbed molecule, far too high. The methods' agreement is therefore also counted without it. A value “on a cluster” is a hybrid's on the slab, corrected to the named method on a cluster that is cut from it, and so isn't independent of that hybrid's."}, {"for": ["(001)-2×1, at a surface Si atom", "(110), at a surface Si atom"], "about": "Plane-wave PAW DFT on slabs in the DFT code, with no zero-point terms. A learned potential proposed the structures, r²SCAN+rVV10 converged them, and any other method is a single point on those. This sort of step hasn't been checked against measurements. Where 17 of our saddles' energies from the gas were set against experiments, mostly for small molecules on silicon and metals, r²SCAN+rVV10 was off by 0.38 eV on average (70% of their mean size), and too low in 16. On the same structures the error was 0.30 eV (55%) in rev-vdW-DF2, 0.28 eV (51%) in RPBE. RPBE has no dispersion term, so can put a state that dispersion binds, as it does a large adsorbed molecule, far too high. The methods' agreement is therefore also counted without it."}], "members": [{"member": "(001)-2×1 with rebonded SB steps, at a surface Si atom that is rebonded to a step", "note": "Its own record lists a doubt.", "r²SCAN+rVV10": 2.28, "HSE06-D3(BJ)": 2.22, "rev-vdW-DF2": 2.06, "RPBE": 2.68, "ωB97M-V on a cluster": 2.32}, {"member": "(001)-2×1, at a surface Si atom", "note": "Its own record lists a doubt.", "r²SCAN+rVV10": 2.41, "HSE06-D3(BJ)": 2.37, "rev-vdW-DF2": 2.22, "RPBE": 3.15, "ωB97M-V": 2.4}, {"member": "(110), at a surface Si atom", "note": "No path was found."}], "agreement": {"margin": 0.03, "all methods but RPBE and ωB97M-V on a cluster": {"on_each_member's_sign": {"agree": 2, "disagree": 0}, "on_each_pair's_order": {"agree": 1, "disagree": 0}}, "all methods": {"on_each_member's_sign": {"agree": 2, "disagree": 0}, "on_each_pair's_order": {"agree": 1, "disagree": 0}}, "HSE06-D3(BJ) against r²SCAN+rVV10": {"on_each_member's_sign": {"agree": 2, "disagree": 0}, "on_each_pair's_order": {"agree": 1, "disagree": 0}, "mean_difference": -0.05, "mean_absolute_difference_as_percent_of_the_mean_size": 2.1, "mean_absolute_difference_in_changes_between_members_as_percent_of_their_mean_size": 15.4}, "rev-vdW-DF2 against r²SCAN+rVV10": {"on_each_member's_sign": {"agree": 2, "disagree": 0}, "on_each_pair's_order": {"agree": 1, "disagree": 0}, "mean_difference": -0.205, "mean_absolute_difference_as_percent_of_the_mean_size": 8.7, "mean_absolute_difference_in_changes_between_members_as_percent_of_their_mean_size": 23.1}, "RPBE against r²SCAN+rVV10": {"on_each_member's_sign": {"agree": 2, "disagree": 0}, "on_each_pair's_order": {"agree": 1, "disagree": 0}, "mean_difference": 0.57, "mean_absolute_difference_as_percent_of_the_mean_size": 24.3, "mean_absolute_difference_in_changes_between_members_as_percent_of_their_mean_size": 261.5}}}, {"quantity": "the largest rise on the whole way from the reactants to the products, any desorption included, in eV", "methods_and_checks": [{"for": ["(001)-2×1 with rebonded SB steps, at a surface Si atom that is rebonded to a step"], "about": "Plane-wave PAW DFT on slabs in the DFT code, with no zero-point terms. A learned potential proposed the structures, r²SCAN+rVV10 converged them, and any other method is a single point on those. This sort of step hasn't been checked against measurements. Where 17 of our saddles' energies from the gas were set against experiments, mostly for small molecules on silicon and metals, r²SCAN+rVV10 was off by 0.38 eV on average (70% of their mean size), and too low in 16. On the same structures the error was 0.30 eV (55%) in rev-vdW-DF2, 0.28 eV (51%) in RPBE. RPBE has no dispersion term, so can put a state that dispersion binds, as it does a large adsorbed molecule, far too high. The methods' agreement is therefore also counted without it. A value “on a cluster” is a hybrid's on the slab, corrected to the named method on a cluster that is cut from it, and so isn't independent of that hybrid's."}, {"for": ["(001)-2×1, at a surface Si atom", "(110), at a surface Si atom"], "about": "Plane-wave PAW DFT on slabs in the DFT code, with no zero-point terms. A learned potential proposed the structures, r²SCAN+rVV10 converged them, and any other method is a single point on those. This sort of step hasn't been checked against measurements. Where 17 of our saddles' energies from the gas were set against experiments, mostly for small molecules on silicon and metals, r²SCAN+rVV10 was off by 0.38 eV on average (70% of their mean size), and too low in 16. On the same structures the error was 0.30 eV (55%) in rev-vdW-DF2, 0.28 eV (51%) in RPBE. RPBE has no dispersion term, so can put a state that dispersion binds, as it does a large adsorbed molecule, far too high. The methods' agreement is therefore also counted without it."}], "members": [{"member": "(001)-2×1 with rebonded SB steps, at a surface Si atom that is rebonded to a step", "note": "Its own record lists a doubt.", "r²SCAN+rVV10": 2.28, "HSE06-D3(BJ)": 2.22, "rev-vdW-DF2": 2.06, "RPBE": 2.97, "ωB97M-V on a cluster": 2.32}, {"member": "(001)-2×1, at a surface Si atom", "note": "Its own record lists a doubt.", "r²SCAN+rVV10": 2.41, "HSE06-D3(BJ)": 2.37, "rev-vdW-DF2": 2.22, "RPBE": 3.31, "ωB97M-V": 2.4}, {"member": "(110), at a surface Si atom", "note": "No path was found."}], "agreement": {"margin": 0.03, "all methods but RPBE and ωB97M-V on a cluster": {"on_each_member's_sign": {"agree": 2, "disagree": 0}, "on_each_pair's_order": {"agree": 1, "disagree": 0}}, "all methods": {"on_each_member's_sign": {"agree": 2, "disagree": 0}, "on_each_pair's_order": {"agree": 1, "disagree": 0}}, "HSE06-D3(BJ) against r²SCAN+rVV10": {"on_each_member's_sign": {"agree": 2, "disagree": 0}, "on_each_pair's_order": {"agree": 1, "disagree": 0}, "mean_difference": -0.05, "mean_absolute_difference_as_percent_of_the_mean_size": 2.1, "mean_absolute_difference_in_changes_between_members_as_percent_of_their_mean_size": 15.4}, "rev-vdW-DF2 against r²SCAN+rVV10": {"on_each_member's_sign": {"agree": 2, "disagree": 0}, "on_each_pair's_order": {"agree": 1, "disagree": 0}, "mean_difference": -0.205, "mean_absolute_difference_as_percent_of_the_mean_size": 8.7, "mean_absolute_difference_in_changes_between_members_as_percent_of_their_mean_size": 23.1}, "RPBE against r²SCAN+rVV10": {"on_each_member's_sign": {"agree": 2, "disagree": 0}, "on_each_pair's_order": {"agree": 1, "disagree": 0}, "mean_difference": 0.795, "mean_absolute_difference_as_percent_of_the_mean_size": 33.9, "mean_absolute_difference_in_changes_between_members_as_percent_of_their_mean_size": 161.5}}}, {"quantity": "the saddle's energy from the gas, in eV", "methods_and_checks": [{"for": ["(001)-2×1 with rebonded SB steps, at a surface Si atom that is rebonded to a step"], "about": "Plane-wave PAW DFT on slabs in the DFT code, with no zero-point terms. A learned potential proposed the structures, r²SCAN+rVV10 converged them, and any other method is a single point on those. This sort of step hasn't been checked against measurements. Where 17 of our saddles' energies from the gas were set against experiments, mostly for small molecules on silicon and metals, r²SCAN+rVV10 was off by 0.38 eV on average (70% of their mean size), and too low in 16. On the same structures the error was 0.30 eV (55%) in rev-vdW-DF2, 0.28 eV (51%) in RPBE. RPBE has no dispersion term, so can put a state that dispersion binds, as it does a large adsorbed molecule, far too high. The methods' agreement is therefore also counted without it. A value “on a cluster” is a hybrid's on the slab, corrected to the named method on a cluster that is cut from it, and so isn't independent of that hybrid's."}, {"for": ["(001)-2×1, at a surface Si atom", "(110), at a surface Si atom"], "about": "Plane-wave PAW DFT on slabs in the DFT code, with no zero-point terms. A learned potential proposed the structures, r²SCAN+rVV10 converged them, and any other method is a single point on those. This sort of step hasn't been checked against measurements. Where 17 of our saddles' energies from the gas were set against experiments, mostly for small molecules on silicon and metals, r²SCAN+rVV10 was off by 0.38 eV on average (70% of their mean size), and too low in 16. On the same structures the error was 0.30 eV (55%) in rev-vdW-DF2, 0.28 eV (51%) in RPBE. RPBE has no dispersion term, so can put a state that dispersion binds, as it does a large adsorbed molecule, far too high. The methods' agreement is therefore also counted without it."}], "members": [{"member": "(001)-2×1 with rebonded SB steps, at a surface Si atom that is rebonded to a step", "note": "Its own record lists a doubt.", "r²SCAN+rVV10": 1.95, "HSE06-D3(BJ)": 1.8, "rev-vdW-DF2": 1.76, "RPBE": 2.97, "ωB97M-V on a cluster": 1.92}, {"member": "(001)-2×1, at a surface Si atom", "note": "Its own record lists a doubt.", "r²SCAN+rVV10": 2.19, "HSE06-D3(BJ)": 2.06, "rev-vdW-DF2": 2.01, "RPBE": 3.31, "ωB97M-V": 2.13}, {"member": "(110), at a surface Si atom", "note": "No path was found."}], "agreement": {"margin": 0.03, "all methods but RPBE and ωB97M-V on a cluster": {"on_each_member's_sign": {"agree": 2, "disagree": 0}, "on_each_pair's_order": {"agree": 1, "disagree": 0}}, "all methods": {"on_each_member's_sign": {"agree": 2, "disagree": 0}, "on_each_pair's_order": {"agree": 1, "disagree": 0}}, "HSE06-D3(BJ) against r²SCAN+rVV10": {"on_each_member's_sign": {"agree": 2, "disagree": 0}, "on_each_pair's_order": {"agree": 1, "disagree": 0}, "mean_difference": -0.14, "mean_absolute_difference_as_percent_of_the_mean_size": 6.8, "mean_absolute_difference_in_changes_between_members_as_percent_of_their_mean_size": 8.3}, "rev-vdW-DF2 against r²SCAN+rVV10": {"on_each_member's_sign": {"agree": 2, "disagree": 0}, "on_each_pair's_order": {"agree": 1, "disagree": 0}, "mean_difference": -0.185, "mean_absolute_difference_as_percent_of_the_mean_size": 8.9, "mean_absolute_difference_in_changes_between_members_as_percent_of_their_mean_size": 4.2}, "RPBE against r²SCAN+rVV10": {"on_each_member's_sign": {"agree": 2, "disagree": 0}, "on_each_pair's_order": {"agree": 1, "disagree": 0}, "mean_difference": 1.07, "mean_absolute_difference_as_percent_of_the_mean_size": 51.7, "mean_absolute_difference_in_changes_between_members_as_percent_of_their_mean_size": 41.7}}}, {"quantity": "the adsorption energy, in eV", "methods_and_checks": [{"for": ["(001)-2×1 with rebonded SB steps, at a surface Si atom that is rebonded to a step"], "about": "Plane-wave PAW DFT on slabs in the DFT code, with no zero-point terms. A learned potential proposed the structures, r²SCAN+rVV10 converged them, and any other method is a single point on those. This sort of step hasn't been checked against measurements. Where 17 of our saddles' energies from the gas were set against experiments, mostly for small molecules on silicon and metals, r²SCAN+rVV10 was off by 0.38 eV on average (70% of their mean size), and too low in 16. On the same structures the error was 0.30 eV (55%) in rev-vdW-DF2, 0.28 eV (51%) in RPBE. RPBE has no dispersion term, so can put a state that dispersion binds, as it does a large adsorbed molecule, far too high. The methods' agreement is therefore also counted without it. A value “on a cluster” is a hybrid's on the slab, corrected to the named method on a cluster that is cut from it, and so isn't independent of that hybrid's."}, {"for": ["(001)-2×1, at a surface Si atom", "(110), at a surface Si atom"], "about": "Plane-wave PAW DFT on slabs in the DFT code, with no zero-point terms. A learned potential proposed the structures, r²SCAN+rVV10 converged them, and any other method is a single point on those. This sort of step hasn't been checked against measurements. Where 17 of our saddles' energies from the gas were set against experiments, mostly for small molecules on silicon and metals, r²SCAN+rVV10 was off by 0.38 eV on average (70% of their mean size), and too low in 16. On the same structures the error was 0.30 eV (55%) in rev-vdW-DF2, 0.28 eV (51%) in RPBE. RPBE has no dispersion term, so can put a state that dispersion binds, as it does a large adsorbed molecule, far too high. The methods' agreement is therefore also counted without it."}], "members": [{"member": "(001)-2×1 with rebonded SB steps, at a surface Si atom that is rebonded to a step", "note": "Its own record lists a doubt.", "r²SCAN+rVV10": -0.33, "HSE06-D3(BJ)": -0.42, "rev-vdW-DF2": -0.3, "RPBE": 0.29, "ωB97M-V on a cluster": -0.4}, {"member": "(001)-2×1, at a surface Si atom", "note": "Its own record lists a doubt.", "r²SCAN+rVV10": -0.22, "HSE06-D3(BJ)": -0.31, "rev-vdW-DF2": -0.21, "RPBE": 0.15, "ωB97M-V": -0.27}, {"member": "(110), at a surface Si atom", "r²SCAN+rVV10": -0.25, "HSE06-D3(BJ)": -0.34, "rev-vdW-DF2": -0.25, "RPBE": 0.2, "ωB97M-V": -0.31}], "agreement": {"margin": 0.03, "all methods but RPBE and ωB97M-V on a cluster": {"on_each_member's_sign": {"agree": 3, "disagree": 0}, "on_each_pair's_order": {"agree": 2, "disagree": 0, "too_close_to_tell": 1}}, "all methods": {"on_each_member's_sign": {"agree": 0, "disagree": 3}, "on_each_pair's_order": {"agree": 0, "disagree": 3}}, "HSE06-D3(BJ) against r²SCAN+rVV10": {"on_each_member's_sign": {"agree": 3, "disagree": 0}, "on_each_pair's_order": {"agree": 2, "disagree": 0, "too_close_to_tell": 1}, "mean_difference": -0.09, "mean_absolute_difference_as_percent_of_the_mean_size": 33.8, "mean_absolute_difference_in_changes_between_members_as_percent_of_their_mean_size": 0.0}, "rev-vdW-DF2 against r²SCAN+rVV10": {"on_each_member's_sign": {"agree": 3, "disagree": 0}, "on_each_pair's_order": {"agree": 2, "disagree": 0, "too_close_to_tell": 1}, "mean_difference": 0.0133, "mean_absolute_difference_as_percent_of_the_mean_size": 5.0, "mean_absolute_difference_in_changes_between_members_as_percent_of_their_mean_size": 27.3}, "ωB97M-V against r²SCAN+rVV10": {"on_each_member's_sign": {"agree": 2, "disagree": 0}, "on_each_pair's_order": {"agree": 0, "disagree": 0, "too_close_to_tell": 1}, "mean_difference": -0.055, "mean_absolute_difference_as_percent_of_the_mean_size": 23.4, "mean_absolute_difference_in_changes_between_members_as_percent_of_their_mean_size": null}, "RPBE against r²SCAN+rVV10": {"on_each_member's_sign": {"agree": 0, "disagree": 3}, "on_each_pair's_order": {"agree": 0, "disagree": 2, "too_close_to_tell": 1}, "mean_difference": 0.48, "mean_absolute_difference_as_percent_of_the_mean_size": 180.0, "mean_absolute_difference_in_changes_between_members_as_percent_of_their_mean_size": 227.3}}}, {"quantity": "the reaction energy, in eV", "methods_and_checks": [{"for": ["(001)-2×1 with rebonded SB steps, at a surface Si atom that is rebonded to a step"], "about": "Plane-wave PAW DFT on slabs in the DFT code, with no zero-point terms. A learned potential proposed the structures, r²SCAN+rVV10 converged them, and any other method is a single point on those. This sort of step hasn't been checked against measurements. Where 17 of our saddles' energies from the gas were set against experiments, mostly for small molecules on silicon and metals, r²SCAN+rVV10 was off by 0.38 eV on average (70% of their mean size), and too low in 16. On the same structures the error was 0.30 eV (55%) in rev-vdW-DF2, 0.28 eV (51%) in RPBE. RPBE has no dispersion term, so can put a state that dispersion binds, as it does a large adsorbed molecule, far too high. The methods' agreement is therefore also counted without it. A value “on a cluster” is a hybrid's on the slab, corrected to the named method on a cluster that is cut from it, and so isn't independent of that hybrid's."}, {"for": ["(001)-2×1, at a surface Si atom", "(110), at a surface Si atom"], "about": "Plane-wave PAW DFT on slabs in the DFT code, with no zero-point terms. A learned potential proposed the structures, r²SCAN+rVV10 converged them, and any other method is a single point on those. This sort of step hasn't been checked against measurements. Where 17 of our saddles' energies from the gas were set against experiments, mostly for small molecules on silicon and metals, r²SCAN+rVV10 was off by 0.38 eV on average (70% of their mean size), and too low in 16. On the same structures the error was 0.30 eV (55%) in rev-vdW-DF2, 0.28 eV (51%) in RPBE. RPBE has no dispersion term, so can put a state that dispersion binds, as it does a large adsorbed molecule, far too high. The methods' agreement is therefore also counted without it."}], "members": [{"member": "(001)-2×1 with rebonded SB steps, at a surface Si atom that is rebonded to a step", "note": "Its own record lists a doubt.", "r²SCAN+rVV10": 0.11, "HSE06-D3(BJ)": 0.01, "rev-vdW-DF2": 0.09, "RPBE": 0.22}, {"member": "(001)-2×1, at a surface Si atom", "note": "Its own record lists a doubt.", "r²SCAN+rVV10": 0.1, "HSE06-D3(BJ)": 0.0, "rev-vdW-DF2": 0.09, "RPBE": 0.25, "ωB97M-V": 0.05}, {"member": "(110), at a surface Si atom", "r²SCAN+rVV10": 0.18, "HSE06-D3(BJ)": 0.14, "rev-vdW-DF2": 0.13, "RPBE": 0.38, "ωB97M-V": 0.08}], "agreement": {"margin": 0.03, "all methods but RPBE": {"on_each_member's_sign": {"agree": 1, "disagree": 0, "too_close_to_tell": 2}, "on_each_pair's_order": {"agree": 1, "disagree": 0, "too_close_to_tell": 2}}, "all methods": {"on_each_member's_sign": {"agree": 1, "disagree": 0, "too_close_to_tell": 2}, "on_each_pair's_order": {"agree": 1, "disagree": 0, "too_close_to_tell": 2}}, "HSE06-D3(BJ) against r²SCAN+rVV10": {"on_each_member's_sign": {"agree": 1, "disagree": 0, "too_close_to_tell": 2}, "on_each_pair's_order": {"agree": 2, "disagree": 0, "too_close_to_tell": 1}, "mean_difference": -0.08, "mean_absolute_difference_as_percent_of_the_mean_size": 61.5, "mean_absolute_difference_in_changes_between_members_as_percent_of_their_mean_size": 75.0}, "rev-vdW-DF2 against r²SCAN+rVV10": {"on_each_member's_sign": {"agree": 3, "disagree": 0}, "on_each_pair's_order": {"agree": 2, "disagree": 0, "too_close_to_tell": 1}, "mean_difference": -0.0267, "mean_absolute_difference_as_percent_of_the_mean_size": 20.5, "mean_absolute_difference_in_changes_between_members_as_percent_of_their_mean_size": 50.0}, "ωB97M-V against r²SCAN+rVV10": {"on_each_member's_sign": {"agree": 2, "disagree": 0}, "on_each_pair's_order": {"agree": 0, "disagree": 0, "too_close_to_tell": 1}, "mean_difference": -0.075, "mean_absolute_difference_as_percent_of_the_mean_size": 53.6, "mean_absolute_difference_in_changes_between_members_as_percent_of_their_mean_size": 62.5}, "RPBE against r²SCAN+rVV10": {"on_each_member's_sign": {"agree": 3, "disagree": 0}, "on_each_pair's_order": {"agree": 2, "disagree": 0, "too_close_to_tell": 1}, "mean_difference": 0.153, "mean_absolute_difference_as_percent_of_the_mean_size": 117.9, "mean_absolute_difference_in_changes_between_members_as_percent_of_their_mean_size": 112.5}}}]}